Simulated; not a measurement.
{"formula": "Sr2BiSbS5", "space_group": "Cmc2_1", "property": "band gap", "method": {"name": "HSE06, without phonons or spin–orbit coupling, but for the values that name the coupling", "program": "dft", "known_error": "In our tests on 56 compounds of Tl, Pb or Bi, HSE06 without spin–orbit coupling missed the measured gap by 0.5 eV on average, and was usually too wide."}, "notes": ["HSE06's band edges were sought on its k-mesh, at points where the ground state's bands lie at or near their edges, and where its own levels pointed to a narrower gap. So a place that symmetry doesn't fix is usually taken from those bands, and is only rough.", "The change that spin–orbit coupling makes to the gap is from HSE06 made self-consistent with it.", "The gap with the coupling is the one to compare with measurement.", "In our tests on 16 gaps under 4 eV, HSE06 with the coupling was 0.2 eV narrower than measured on average, and it can be 1 eV narrower in an ionic crystal.", "Coordinates of k are in the reciprocal axes of the conventional cell."], "caution": "Some of these results are doubtful; see the notes after them.", "structure": {"cell": {"a": 4.147, "b": 17.727, "c": 12.63}, "sites": [["Sr", "4a", 0, 0.1025, 0], ["Sr", "4a", 0, 0.1311, 0.3708], ["Bi", "4a", 0, 0.2191, 0.6499], ["Sb", "4a", 0, 0.4588, 0.223], ["S", "4a", 0, 0.0639, 0.5995], ["S", "4a", 0, 0.2718, 1.0013], ["S", "4a", 0, 0.3262, 0.3035], ["S", "4a", 0, 0.3697, 0.6827], ["S", "4a", 0, 0.4937, 0.9157]], "relaxed_in": "r²SCAN+rVV10", "starting_structure": "a calculated one from the Alexandria database"}, "values": {"band_gap_eV": 0.71, "gap_type": "indirect", "valence_top_at": "zone-boundary point k = (0.5, 0.5, 0)", "conduction_bottom_at": "zone-boundary point k = (0, 1, 0)", "least_direct_gap_eV": 0.99, "least_direct_gap_at": "near k = (0.47, 0.05, 0)", "band_gap_with_spin_orbit_eV": 0.25, "least_direct_gap_with_spin_orbit_eV": 0.93}, "ground_state": {"method": "r²SCAN+rVV10", "program": "dft", "energy_above_hull_meV_per_atom": 102, "band_gap_eV": 0.43, "band_gap_with_spin_orbit_eV": 0.0, "magnetic_order": "none"}, "notes_on_the_results": {"notes": ["In so narrow a gap the coupling may have inverted the bands, which this calculation doesn't check.", "The remaining notes are on the crystal's structure and ground state.", "Spin–orbit coupling takes the ground state's density of states at the Fermi level from 0.00 to 0.02 per eV per atom."]}, "run_times": {"this_property": ["HSE06 single point with band energies (18 atoms, 60 k-points, bands at 3 k-points): 38 s on 32 vCPUs (AMD EPYC).", "HSE06 single point with band energies, 2 runs (18 atoms, bands at 4 k-points): 22 s (10 k-points) and 42 s (20 k-points) on 16 vCPUs (AMD EPYC).", "HSE06+SOC single point with band energies, 4 runs (18 atoms, 20 k-points): from 3.8 min (bands at 2 k-points) to 15 min (bands at 15 k-points) on 16 vCPUs (AMD EPYC), summing to 38 min.", "Together these used 11 vCPU-hours."]}}